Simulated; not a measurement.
{"guest": "Sc", "face": "Mo(110)", "about": "Sc in place of Mo, from the face inwards. That bears on whether it gathers at the face of a growing film of Mo, or is buried in it. The face was cut from the crystal with a = 3.15 Å.", "method": "Plane-wave PAW DFT in VASP 6.6.1, with its usual datasets at 450 eV. rev-vdW-DF2 made the structures, from the proposals of the learned potential PET-MAD. RPBE, BEEF-vdW and r²SCAN+rVV10 are single points on those, with all lengths scaled to each one's own lattice. The face is an ideal one, in a small cell with no other defect, and energies are electronic unless they say otherwise. The slab is Mo48, 11.1 Å thick with its lowest 16 atoms held, in a cell of 0.56 nm² by 24.6 Å. Its k-mesh is 3×3 for structures and 5×5 for energies, which are extrapolated from a Gaussian smearing of 0.2 eV, and have a dipole correction. The slab's runs have no spin, and each state was tested for a magnet from one start in rev-vdW-DF2. Against rev-vdW-DF2's, lengths are +0.9% in RPBE, +0.6% in BEEF-vdW, +0.0% in r²SCAN+rVV10. The guest is counted from solid Sc, and the atom that it replaces from solid Mo.", "search": "One Mo atom was replaced in each of 3 of its planes. At each site, PET-MAD relaxed 32 starts up to 1.5 Å off the site, and DFT the lowest one or two that stayed within 2.4 Å of it and left the other atoms on theirs. Any structure in which whole planes of the film had slid was set aside, even if lower, since these values are for the unfaulted film. The guest may be lower between the atoms, on top of the face, or where a neighbour has filled the site, none of which is sought here, and nor is any barrier.", "known_errors": ["Our check against measurements, mostly quoted ones, had only lone atoms in pure metals, with no halogen and only two on a lattice site. It added the interstitials' zero-point energies. For the deepest H's energy against the enthalpy of solution in the bulk, in 14 cases (H), rev-vdW-DF2 was off by a mean 0.11 eV (24% of their mean size), and by 21% in the changes between them, which met our mark. The first figure is 42% in RPBE, 52% in BEEF-vdW and 23% in r²SCAN+rVV10. For the face's state against the deepest, beside the enthalpy of segregation, in 15 cases (C, S, Si and H), rev-vdW-DF2 was off by a mean 0.29 eV (23% of their mean size), and by 56% in the changes between them, which missed our mark. The first figure is 25% in RPBE, 25% in BEEF-vdW and 30% in r²SCAN+rVV10. Those on a lattice site were off by 0.70 eV (50%) and 0.75 eV (79%), against measurements that we had marked beforehand as weak.", "In random samples, the differences between a case's states and tops moved by a mean 0.01 eV (1% of their mean size) and at most 0.10 eV, in 174 cases, with two more k-points each way in rev-vdW-DF2. Lone atoms' formation energies then moved by a mean 0.01 eV (1% of their mean size) and at most 0.14 eV, in 171 cases. The Bader charges' grid wasn't tested.", "Our DFT code, a second code with its own datasets, differed on the energies between states and tops by a mean 0.02 eV (1% of their mean size) and at most 0.14 eV, in 122 cases, and in r²SCAN+rVV10 by a mean 0.02 eV (1% of their mean size) and at most 0.15 eV, in 122 cases. It didn't repeat the formation energies.", "On lattice sites, a larger slab moved those differences in rev-vdW-DF2 by a mean 0.11 eV (13% of their mean size) and at most 0.53 eV, in 18 cases, and the formation energies by a mean 0.09 eV (5% of their mean size) and at most 0.59 eV, in 20 cases.", "Between the atoms, a larger slab moved those differences in rev-vdW-DF2 by a mean 0.08 eV (4% of their mean size) and at most 0.37 eV, in 9 cases, and the formation energies by a mean 0.05 eV (4% of their mean size) and at most 0.20 eV, in 9 cases.", "With three times the starts, on the same potential, 1 of 119 states and 1 of 15 tops were new or over 0.05 eV lower."], "sites": [{"site_under_the_outermost_atoms_Å": 0.0, "the_guest_lies": "in the site", "formation_energy_eV": {"rev-vdW-DF2": -1.21, "RPBE": -1.02, "BEEF-vdW": -1.12, "r²SCAN+rVV10": -1.2, "range": "0.19 eV, 17% of their mean size", "signs": "agree"}, "energy_over_that_at_4.4_Å_eV": {"rev-vdW-DF2": -0.97, "RPBE": -0.93, "BEEF-vdW": -0.93, "r²SCAN+rVV10": -1.06, "range": "0.13 eV, 13% of their mean size", "signs": "agree"}, "in_rev-vdW-DF2": {"move_off_the_site_Å": 0.37, "height_over_the_clean_face's_outermost_atoms_Å": 0.37, "nearest_neighbours_Å": {"Mo": [2.87, 2.87, 2.87, 2.87, 2.97, 2.97, 3.16, 3.16, 3.32, 3.32]}, "bader_charge_e": 1.19, "largest_move_of_a_film_atom_Å": 0.12, "it_and_its_neighbours_Å": "Sc 0.00 0.00 0.37; Mo -0.03 -2.84 -0.02; Mo -2.67 -0.97 -0.02; Mo 2.67 0.97 -0.02; Mo 0.03 2.84 -0.02; Mo 1.29 -0.91 -2.14; Mo -1.29 0.91 -2.14; Mo 2.56 -1.81 -0.02; Mo -2.56 1.81 -0.02; Mo -1.27 -1.80 -2.10; Mo 1.27 1.80 -2.10"}}, {"site_under_the_outermost_atoms_Å": 2.1, "the_guest_lies": "in the site", "formation_energy_eV": {"rev-vdW-DF2": -0.16, "RPBE": 0.02, "BEEF-vdW": -0.12, "r²SCAN+rVV10": -0.02, "range": "0.18 eV, of values near zero", "signs": "too near zero to tell"}, "energy_over_that_at_4.4_Å_eV": {"rev-vdW-DF2": 0.08, "RPBE": 0.11, "BEEF-vdW": 0.08, "r²SCAN+rVV10": 0.11, "range": "0.03 eV, of values near zero", "signs": "agree"}, "in_rev-vdW-DF2": {"move_off_the_site_Å": 0.01, "height_over_the_clean_face's_outermost_atoms_Å": -2.14, "nearest_neighbours_Å": {"Mo": [2.75, 2.75, 2.77, 2.77, 2.77, 2.77, 2.77, 2.77, 3.07, 3.07, 3.16, 3.16, 3.16, 3.16]}, "bader_charge_e": 1.18, "largest_move_of_a_film_atom_Å": 0.1, "it_and_its_neighbours_Å": "Sc 0.00 0.00 -2.14; Mo 1.34 -0.95 0.06; Mo -1.34 0.95 0.06; Mo 0.01 2.77 -2.12; Mo 2.60 0.93 -2.12; Mo -2.60 -0.93 -2.12; Mo -0.01 -2.77 -2.12; Mo 1.31 -0.92 -4.40; Mo -1.31 0.92 -4.40; Mo -1.28 -1.81 -0.01; Mo 1.28 1.81 -0.01; Mo 1.29 1.82 -4.37; Mo -1.29 -1.82 -4.37; Mo 2.58 -1.82 -2.10; Mo -2.58 1.82 -2.11"}}, {"site_under_the_outermost_atoms_Å": 4.4, "the_guest_lies": "in the site", "formation_energy_eV": {"rev-vdW-DF2": -0.24, "RPBE": -0.08, "BEEF-vdW": -0.2, "r²SCAN+rVV10": -0.14, "range": "0.16 eV, 97% of their mean size", "signs": "agree"}, "in_rev-vdW-DF2": {"move_off_the_site_Å": 0.01, "height_over_the_clean_face's_outermost_atoms_Å": -4.36, "nearest_neighbours_Å": {"Mo": [2.77, 2.77, 2.77, 2.77, 2.78, 2.78, 2.78, 2.78, 3.14, 3.14, 3.16, 3.16, 3.16, 3.16]}, "bader_charge_e": 1.2, "largest_move_of_a_film_atom_Å": 0.05, "it_and_its_neighbours_Å": "Sc 0.00 0.00 -4.36; Mo 2.61 0.93 -4.36; Mo -0.01 -2.77 -4.36; Mo 0.01 2.77 -4.36; Mo -2.61 -0.93 -4.36; Mo 1.31 -0.93 -6.63; Mo -1.31 0.93 -6.63; Mo 1.31 -0.92 -2.08; Mo -1.31 0.92 -2.08; Mo -1.28 -1.81 -6.58; Mo 1.28 1.81 -6.58; Mo -1.29 -1.82 -2.12; Mo 2.58 -1.83 -4.36; Mo -2.58 1.83 -4.36; Mo 1.29 1.82 -2.12"}}], "run_times": ["rev-vdW-DF2 single points on a crystal at several volumes in VASP, 2 runs (1 to 2 atoms): 353 to 442 s each on 16 vCPUs (AMD EPYC).", "RPBE single points on a crystal at several volumes in VASP, 2 runs (1 to 2 atoms): 25 to 56 s each on 16 vCPUs (AMD EPYC).", "BEEF-vdW single points on a crystal at several volumes in VASP, 2 runs (1 to 2 atoms): 420 to 589 s each on 16 vCPUs (AMD EPYC).", "r²SCAN+rVV10 single points on a crystal at several volumes in VASP, 2 runs (1 to 2 atoms): 94 to 231 s each on 16 vCPUs (AMD EPYC).", "a search with the learned potential PET-MAD, 4 runs (48 atoms): 30 to 45 s each on 16 vCPUs (AMD EPYC, Intel Xeon).", "rev-vdW-DF2 relaxation of a slab in VASP, with the learned potential PET-MAD choosing the steps, 5 runs (48 atoms): 766 to 1,297 s each on 16 vCPUs (AMD EPYC, Intel Xeon).", "rev-vdW-DF2 single point on a slab in VASP, with Bader's charges by critic2, 4 runs (48 atoms): 773 to 1,242 s each on 16 vCPUs (AMD EPYC).", "RPBE, BEEF-vdW and r²SCAN+rVV10 single points on a slab in VASP, 4 runs (48 atoms): 3,238 to 4,465 s each on 16 vCPUs (AMD EPYC, Intel Xeon).", "rev-vdW-DF2 test for spin in VASP, 4 runs (48 atoms): 1,323 to 2,238 s each on 16 vCPUs (AMD EPYC, Intel Xeon)."]}